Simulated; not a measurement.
{"title": "The residual resistivity of NiAl (CsCl type) with W on sites of Al, 2.8 for each 100 of all its sites, which is 6% of its Al sites", "composition, at.%": {"Ni": 50.0, "Al": 47.2, "W": 2.8}, "the perfect crystal": "NiAl (CsCl type), Pm-3m (221)", "series": ["The residual resistivity of NiAl (CsCl type) with W on sites of Al", "The residual resistivity of NiAl (CsCl type) with defects, about 3 for each 100 of all the crystal's sites", "The residual resistivity of aluminides with W on sites of Al, about 3 for each 100 of all the crystal's sites"], "method": "The Kubo–Greenwood formula, summed by our own script on the levels and velocities of plane-wave PAW DFT in VASP 6.6.1, in r²SCAN, PBEsol and LDA, all on structures that PBEsol relaxed at 400 eV on 2×2×2 k-points. Each method has one self-consistent run on each cell, on 8 other inequivalent k-points, at 400 eV, with a Gaussian smearing of 0.1 eV and the PBE PAW datasets Al, Ni and W. These cells have no spin, since PBEsol, begun with parallel moments, had kept none over 0.15 μB by the end of its relaxation, though its iterations can lose weak ones. A periodic cell conducts perfectly by itself, so each one's conductivity, as a mean over directions, was summed with an added scattering rate η of 0.1 to 0.5 eV (a Lorentzian's half width), and fitted to 1/(ρ + aη) + cη. The result is the cells' mean ρ, and the extrapolation is our own. The atoms are at rest, so it leaves out phonons, as well as grain boundaries, surfaces, spin–orbit coupling and localisation beyond the cell.", "structures found by": "Three supercells of different shapes each had 106 Ni and 106 Al sites. In each, 6 random Al atoms were replaced by W. Each cell was shaken and relaxed on the learned potential PET-MAD, and PBEsol then relaxed its atoms and its cell. The disorder is frozen in, and wasn't annealed. We didn't calculate whether the crystal would hold so much, or would hold it in this form, so a real film may instead have other defects, clusters or a second phase.", "our tests": "We compared about 680 of our results with about 3 defects for each 100 sites, in PBEsol, with the dilute limit by another method and program, which they needn't match exactly. In hosts with ample carriers, about 530 defects with no spin gave a median of 0.99 times that limit, with four fifths between 0.78 and 1.22 times, and all between 0.3 and 2.5. Another 70 weak scatterers, whose limit is under 5 µΩ·cm, gave 0.8 to 2.3 times, and 34 that were run with spin 0.2 to 1.9. In semimetals and other hosts with few carriers, 46 gave 0.1 to 3.3 times. That leaves out the cases that we call unresolved and ten whose guests lay in another place, and no larger amount was compared. The functionals share these errors, so their spread is no bound on them.", "lab check": "This method narrowly passed its lab check on crystals. r²SCAN (or PBEsol, for three with moments) was off by a factor of 1.32 on average, where our limit for passing is 1.35, against the measured residual resistivities of 21 crystals with 2 to 26% of vacancies or solutes. It gave 0.6 to 1.3 times the measured value, but 3.5 times for one nitride whose perfect crystal is unstable. It put in the right order all ten pairs that differ only in amount, and whose measured values differ by over 20%. None had interstitials or exchanged atoms, and none was of NiAl, TiN, Ru, Mo, Rh or Ir.", "results": {"r²SCAN": {"the residual resistivity, in µΩ·cm": 46.1, "the same from each cell alone, µΩ·cm": [47.1, 42.1, 49.3], "the same from η of 0.2 to 0.6 eV, µΩ·cm": 48.8, "the same for the perfect crystal, which should give zero, µΩ·cm": 0.3, "states at the Fermi level, per eV and atom": 0.42, "the perfect crystal's states there": 0.38}, "PBEsol": {"the residual resistivity, in µΩ·cm": 47.8, "the same from each cell alone, µΩ·cm": [48.2, 43.6, 51.6], "the same from η of 0.2 to 0.6 eV, µΩ·cm": 50.2, "the same for the perfect crystal, which should give zero, µΩ·cm": 0.3, "states at the Fermi level, per eV and atom": 0.43, "the perfect crystal's states there": 0.39}, "LDA": {"the residual resistivity, in µΩ·cm": 48.3, "the same from each cell alone, µΩ·cm": [48.6, 43.9, 52.5], "the same from η of 0.2 to 0.6 eV, µΩ·cm": 50.7, "the same for the perfect crystal, which should give zero, µΩ·cm": 0.3, "states at the Fermi level, per eV and atom": 0.43, "the perfect crystal's states there": 0.39}}, "the methods' range, as % of their mean": 5, "the resistivity over the number of defects for each 100 of all the sites, µΩ·cm": {"r²SCAN": 16, "PBEsol": 17, "LDA": 17}, "each element's rough share of the states at the Fermi level within the atoms' spheres, in r²SCAN, %": {"Ni": 84, "Al": 7, "W": 10}, "the relaxed cells, in PBEsol": {"density, g/cm³": 6.63, "the perfect crystal's density, g/cm³": 6.1, "swelling over the perfect crystal with as many sites, % by volume (unsure by 0.5 points or more)": 1.5, "the largest principal strain of any cell against the perfect crystal, at equal volumes, % (unsure by up to 2 points)": 0.3, "rms move of the atoms from their sites, Å": 0.04, "shortest and typical distance from an atom of the first element to the nearest of the second, Å": {"W–W": [2.5, 4.53], "W–Al": [2.84, 2.87], "W–Ni": [2.4, 2.48], "Al–Al": [2.8, 2.85], "Al–Ni": [2.38, 2.47], "Ni–Ni": [2.74, 2.85]}}, "the first cell": {"vectors, Å": [[0.003, -11.461, 5.746], [2.875, -5.724, -11.477], [14.377, 2.86, 2.871]], "atoms, Å": [["Al", 4.26, -10.07, -7.23], ["Al", 4.32, -15.72, -4.3], ["Al", 4.31, -12.86, -4.3], ["Al", 4.32, -12.88, -1.42], ["Al", 4.29, -10.02, -4.3], ["Al", 4.27, -10.06, -1.37], ["Al", 4.3, -10.03, 1.46], ["Al", 4.3, -10.01, 4.32], ["Al", 4.3, -7.19, -4.29], ["Al", 4.27, -7.15, -1.38], ["Al", 4.31, -7.17, 1.45], ["Al", 4.31, -7.14, 4.31], ["Al", 4.32, -4.26, -7.17], ["Al", 4.33, -4.3, -4.29], ["Al", 4.32, -4.31, -1.42], ["Al", 4.31, -4.3, 1.43], ["Al", 7.19, -10.02, -7.2], ["Al", 4.32, -12.89, 1.46], ["Al", 4.31, -1.44, -1.42], ["Al", 4.31, -1.44, 1.43], ["Al", 7.19, -15.72, -4.31], ["Al", 7.2, -12.81, -4.3], ["Al", 7.19, -12.86, -1.43], ["Al", 7.19, -10.01, -1.4], ["Al", 7.19, -10.03, 1.44], ["Al", 7.2, -7.19, -7.19], ["Al", 7.18, -7.19, -1.41], ["Al", 7.2, -7.17, 1.43], ["Al", 7.19, -7.14, 4.3], ["Al", 10.06, -12.86, -4.3], ["Al", 7.18, -4.29, -7.17], ["Al", 7.19, -4.35, -4.3], ["Al", 7.2, -4.32, -1.44], ["Al", 7.2, -4.31, 1.42], ["Al", 7.24, -4.32, 4.25], ["Al", 7.2, -12.9, 1.46], ["Al", 7.2, -1.46, -1.43], ["Al", 7.21, -1.44, 1.42], ["Al", 10.1, -7.16, -7.22], ["Al", 7.19, -10.01, 7.17], ["Al", 10.07, -12.87, -1.43], ["Al", 10.09, -10.01, -4.3], ["Al", 10.11, -10.05, -1.38], ["Al", 10.09, -10.03, 1.45], ["Al", 10.09, -10.02, 4.31], ["Al", 10.08, -7.19, -4.31], ["Al", 10.11, -7.15, -1.39], ["Al", 10.09, -7.17, 1.44], ["Al", 10.08, -7.16, 4.31], ["Al", 12.94, -12.88, -4.3], ["Al", 10.06, -4.32, -4.29], ["Al", 10.07, -4.32, -1.44], ["Al", 10.08, -4.31, 1.42], ["Al", 10.08, -4.31, 4.29], ["Al", 10.07, -1.44, -4.29], ["Al", 10.07, -1.45, -1.44], ["Al", 10.08, -1.43, 1.42], ["Al", 12.95, -7.16, -7.19], ["Al", 10.07, 1.44, 1.43], ["Al", 12.95, -12.88, -1.43], ["Al", 12.94, -10.02, -4.3], ["Al", 12.95, -10.03, -1.42], ["Al", 12.96, -10.03, 1.45], ["Al", 12.94, -10.02, 4.32], ["Al", 12.94, -7.17, -4.31], ["Al", 12.96, -7.16, -1.43], ["Al", 12.95, -7.17, 1.45], ["Al", 12.94, -7.16, 4.32], ["Al", 12.94, -7.15, 7.19], ["Al", 12.96, -4.28, -7.18], ["Al", 12.95, -4.3, -4.3], ["Al", 12.94, -4.31, -1.43], ["Al", 12.95, -4.31, 1.44], ["Al", 12.92, -4.31, 4.3], ["Al", 15.8, -10.03, -4.31], ["Al", 12.94, -1.44, -4.3], ["Al", 12.92, -1.44, -1.43], ["Al", 12.94, -1.44, 1.44], ["Al", 12.93, -1.45, 4.29], ["Al", 12.94, 1.44, 1.44], ["Al", 15.8, -4.28, -7.18], ["Al", 15.81, -12.87, -1.43], ["Al", 15.81, -10.03, -1.42], ["Al", 15.81, -10.03, 1.45], ["Al", 1.43, -12.87, 1.47], ["Al", 15.79, -7.18, -4.31], ["Al", 15.81, -7.17, -1.42], ["Al", 1.43, -10.04, -1.41], ["Al", 1.43, -10.03, 1.46], ["Al", 1.44, -10.01, 4.32], ["Al", 15.8, -4.29, -4.31], ["Al", 15.82, -4.32, -1.43], ["Al", 1.43, -7.17, -1.42], ["Al", 1.42, -7.17, 1.45], ["Al", 4.3, -12.88, -7.17], ["Al", 15.82, -1.42, -4.31], ["Al", 1.43, -4.3, -1.4], ["Al", 1.41, -4.31, 1.43], ["Al", 1.43, -1.42, -1.42], ["Al", 4.3, -7.15, -10.07], ["Ni", 14.34, -2.9, 5.72], ["Ni", 17.25, -14.29, -2.87], ["Ni", 2.87, -14.3, -5.73], ["Ni", 2.88, -14.3, -2.87], ["Ni", 2.84, -11.47, -5.74], ["Ni", 2.86, -11.47, -2.85], ["Ni", 2.86, -11.46, 0.04], ["Ni", 2.86, -11.45, 2.89], ["Ni", 2.84, -8.58, -8.63], ["Ni", 2.86, -8.61, -5.77], ["Ni", 2.85, -8.61, -2.83], ["Ni", 2.85, -8.6, 0.03], ["Ni", 2.86, -8.58, 2.88], ["Ni", 2.87, -5.69, -8.63], ["Ni", 2.88, -5.72, -5.73], ["Ni", 2.86, -5.72, -2.85], ["Ni", 2.86, -5.74, 0.03], ["Ni", 2.87, -5.75, 2.85], ["Ni", 2.87, -2.85, -5.71], ["Ni", 2.87, -2.87, -2.85], ["Ni", 2.87, -2.87, 0.01], ["Ni", 2.86, 0.01, 0.0], ["Ni", 5.75, -14.28, -5.72], ["Ni", 5.76, -14.28, -2.87], ["Ni", 5.75, -11.41, -5.74], ["Ni", 5.75, -11.41, -2.85], ["Ni", 5.75, -11.47, 0.03], ["Ni", 5.76, -11.46, 2.9], ["Ni", 5.73, -8.59, -8.64], ["Ni", 5.6, -8.65, -5.88], ["Ni", 5.61, -8.61, -2.71], ["Ni", 5.73, -8.6, 0.03], ["Ni", 5.76, -8.6, 2.87], ["Ni", 5.75, -8.57, 5.73], ["Ni", 5.74, -5.72, -8.62], ["Ni", 5.74, -5.78, -5.75], ["Ni", 5.75, -5.79, -2.85], ["Ni", 5.75, -5.73, 0.01], ["Ni", 5.76, -5.73, 2.84], ["Ni", 5.76, -2.84, -5.73], ["Ni", 5.77, -2.88, -2.86], ["Ni", 5.76, -2.88, 0.01], ["Ni", 5.78, -2.88, 2.83], ["Ni", 5.75, -0.01, -0.01], ["Ni", 8.62, -14.31, -2.85], ["Ni", 8.64, -11.39, -5.74], ["Ni", 8.64, -11.38, -2.85], ["Ni", 8.63, -11.46, 0.03], ["Ni", 8.63, -11.45, 2.89], ["Ni", 8.76, -8.62, -5.87], ["Ni", 8.76, -8.59, -2.74], ["Ni", 8.66, -8.59, 0.02], ["Ni", 8.63, -8.6, 2.88], ["Ni", 8.63, -8.58, 5.73], ["Ni", 8.63, -5.72, -8.63], ["Ni", 8.63, -5.78, -5.75], ["Ni", 8.62, -5.8, -2.86], ["Ni", 8.63, -5.74, 0.01], ["Ni", 8.65, -5.74, 2.84], ["Ni", 8.63, -2.86, -5.74], ["Ni", 8.63, -2.89, -2.87], ["Ni", 8.64, -2.89, -0.01], ["Ni", 8.66, -2.88, 2.83], ["Ni", 8.64, 0.0, -0.02], ["Ni", 11.51, -14.31, -2.85], ["Ni", 11.52, -11.45, -5.74], ["Ni", 11.52, -11.45, -2.86], ["Ni", 11.52, -11.46, 0.03], ["Ni", 11.52, -11.46, 2.88], ["Ni", 11.53, -8.6, -5.76], ["Ni", 11.53, -8.6, -2.84], ["Ni", 11.54, -8.6, 0.02], ["Ni", 11.53, -8.59, 2.87], ["Ni", 11.52, -8.59, 5.76], ["Ni", 11.52, -5.72, -8.61], ["Ni", 11.52, -5.72, -5.75], ["Ni", 11.52, -5.75, -2.86], ["Ni", 11.53, -5.74, 0.02], ["Ni", 11.51, -5.74, 2.86], ["Ni", 11.5, -5.74, 5.75], ["Ni", 11.49, -2.86, -5.74], ["Ni", 11.5, -2.88, -2.86], ["Ni", 11.5, -2.89, 0.0], ["Ni", 11.5, -2.87, 2.85], ["Ni", 11.51, 0.0, 0.0], ["Ni", 11.51, 0.0, 2.86], ["Ni", 14.39, -14.31, -2.87], ["Ni", 14.38, -11.45, -2.86], ["Ni", 14.38, -11.45, 0.01], ["Ni", 14.39, -11.47, 2.9], ["Ni", 14.35, -8.6, -5.75], ["Ni", 14.37, -8.6, -2.86], ["Ni", 14.38, -8.6, 0.01], ["Ni", 14.37, -8.59, 2.89], ["Ni", 14.37, -8.57, 5.77], ["Ni", 14.38, -5.73, -5.75], ["Ni", 14.38, -5.75, -2.87], ["Ni", 14.39, -5.75, 0.01], ["Ni", 14.37, -5.74, 2.88], ["Ni", 14.37, -5.73, 5.76], ["Ni", 14.38, -2.85, -5.75], ["Ni", 14.38, -2.86, -2.85], ["Ni", 14.38, -2.87, 0.0], ["Ni", 14.36, -2.89, 2.88], ["Ni", 14.36, -0.01, 0.01], ["Ni", 14.36, 0.0, 2.87], ["W", 4.29, -7.15, -7.22], ["W", 7.19, -9.86, -4.29], ["W", 7.19, -10.03, 4.31], ["W", 7.17, -7.35, -4.3], ["W", 10.06, -4.29, -7.18], ["W", 1.44, -4.29, -4.28]]}, "run_times": ["relaxations with the learned potential PET-MAD, and not DFT, 4 runs (212 atoms): 25 to 32 s each on 4 vCPUs (AMD EPYC, Intel Xeon).", "PBEsol test for moments, in VASP, 4 runs (212 atoms): 1,730 to 2,262 s each on 32 vCPUs (AMD EPYC, Intel Xeon).", "PBEsol relaxation, in VASP, 6 runs (212 atoms): 535 to 4,667 s each on 32 vCPUs (AMD EPYC, Intel Xeon).", "r²SCAN single point with optical matrix elements, in VASP, 6 runs (212 atoms): 2,540 to 4,125 s each on 32 vCPUs (AMD EPYC, Intel Xeon).", "PBEsol single point with optical matrix elements, in VASP, 6 runs (212 atoms): 1,692 to 4,442 s each on 32 vCPUs (AMD EPYC, Intel Xeon).", "LDA single point with optical matrix elements, in VASP, 6 runs (212 atoms): 1,541 to 4,452 s each on 32 vCPUs (AMD EPYC)."]}